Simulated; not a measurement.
{"formula": "RbCoF3", "space_group": "Cmcm", "property": "relaxed structure and formation energy", "method": {"name": "r²SCAN+U (U = 2.3 eV on Co)", "program": "dft", "known_error": "On oxides and halides with a U in our tests, it missed measured formation enthalpies by 0.03 eV per atom and volumes by 1% on average. Its competing phases and elements may have used any of our builds. Put on one zero, their energies agreed within 0.13 meV per atom in nine of ten, but about one magnetic run in fifty ended in another state."}, "notes": ["A learned potential took the relaxation's first steps, and DFT finished it. No distortion of lower symmetry was looked for, except any that an order of spins or orbitals brings, so the crystal may be unstable against one.", "The hull is built from a list of measured and predicted phases of these elements, in the same method. Most of those were relaxed by a learned potential and then loosely by DFT, which in a few left the potential's cell as it was.", "The energies of the metals with a U, and of O₂, F₂ and Cl₂, each have a shift that is fitted to measured formation enthalpies.", "In our tests on fluorides of Cr and Co, the method favoured the metal's higher valence by about 0.2 eV per metal atom, which bears on the energy above the hull.", "A label such as Rb1 counts that element's sites, in the structure's order.", "The crystal's structure is within 0.1 Å of space group P6_3/mmc.", "The formation energy is relative to bcc Rb, Co's fitted energy and F₂'s fitted energy.", "In our tests on five chlorides and bromides, the gap in r²SCAN with a U was up to 1.5 eV too narrow. We have tested no fluoride, whose gap may be several eV too narrow.", "r²SCAN+U can choose the wrong magnetic order, or give one to a crystal that really has none.", "With a U, an order of the d orbitals can distort a crystal far more than it really does."], "caution": "Some of these results are doubtful; see the notes after them.", "values": {"formation_energy_eV_per_atom": -2.671, "energy_above_hull_meV_per_atom": 9, "band_gap_eV": 3.84, "gap_is_direct": false, "least_direct_gap_eV": 3.87, "density_g_per_cm3": 4.58, "volume_Å3_per_atom": 14.59, "magnetic_order": "ferrimagnetic", "kind_of_order_is_decided_in_this_method": true, "net_moment_μB_per_formula_unit": 1.0, "dimensions_of_bonding": 3, "is_polar": false, "nearest_neighbours_Å": {"Co–F": 2.03, "Rb–F": 2.93}, "neighbours": {"Rb1 and Rb2": "12 F at 2.93 to 3.04 Å", "Co1 and Co2": "6 F at 2.03 to 2.07 Å [CoF₆ octahedron, angles 80 to 94°]", "F1 and F3": "2 Co at 2.06 to 2.07 Å (84° apart) and 4 Rb at 2.93 to 2.98 Å", "F2 and F4": "2 Co at 2.03 to 2.05 Å (178 to 179° apart) and 4 Rb at 2.94 to 3.04 Å"}, "shortest_distances_of_other_pairs_Å": {"Co–Co": 2.76, "Rb–Co": 3.52}, "lowest_mixture_of_other_formulas": [{"formula": "Rb3Co2F7", "space_group": "I4/mmm", "share_of_atoms": 0.8, "formation_energy_eV_per_atom": -2.726, "structure_is_by_analogy": true}, {"formula": "CoF2", "space_group": "P4_2/mnm", "share_of_atoms": 0.2, "formation_energy_eV_per_atom": -2.363, "structure_is_from": "the Materials Project"}], "energy_above_that_mixture_meV_per_atom": -18}, "measured": ["Measured on RbCoF3 (perovskite, Pm-3m): density 4.76 g/cm³.", "Measured on RbCoF3 (perovskite (cubic), Pm-3m): density 4.757 g/cm³ (295 K, X-ray)."], "structure": {"cell": {"a": 5.903, "b": 10.235, "c": 14.494}, "sites": [["Rb", "4c", 0, 0.0007, 0.25], ["Rb", "8f", 0, 0.3323, 0.0937], ["Co", "4a", 0, 0, 0], ["Co", "8f", 0, 0.3339, 0.6549], ["F", "4c", 0, 0.5164, 0.25], ["F", "8f", 0, 0.1654, 0.5801], ["F", "8g", 0.2273, 0.7403, 0.25], ["F", "16h", 0.2492, 0.0843, 0.0788]], "relaxed_in": "r²SCAN+U (U = 2.3 eV on Co)", "before_relaxation": {"source": "a calculated one from the Materials Project", "space_group": "P6_3/mmc", "cell": {"a": 6.013, "c": 14.723}, "sites": [["Rb", "2b", 0, 0, 0.25], ["Rb", "4f", "1/3", "2/3", 0.0953], ["Co", "2a", 0, 0, 0], ["Co", "4f", "1/3", "2/3", 0.6537], ["F", "6h", 0.5181, 0.0362, 0.25], ["F", "12k", 0.1655, 0.331, 0.58]]}}, "notes_on_the_results": {"notes": ["The crystal's relaxation began in space group P6_3/mmc with 30 atoms in the primitive cell, and didn't keep that symmetry.", "Through its 6 F, Co1 shares corners with 6 Co (Co–F–Co 178 to 179°). Through its 6 F, Co2 shares a face with 1 Co, and corners with 3 Co (Co–F–Co 178 to 179°). That count leaves out Rb.", "The crystal lies 9 meV per atom above another structure of this formula, one built by analogy with a form of NaCoF₃, in space group Pm-3m. That structure has a formation energy of −2.680 eV per atom and 14.0 Å³ per atom, and is listed with 5 atoms in its primitive cell. On its own mesh of k-points, that structure's gap is 3.9 eV in r²SCAN+U (a full calculation may find another magnetic order, and a gap that differs by about 1 eV).", "Occupations of the d shells' natural orbitals, out of 1 for each spin, with U = 2.3 eV on Co: Co1, majority 1.00 × 3, 0.99 × 2 and minority 1.00 × 2, 0.09 × 2, 0.03; Co2, majority 1.00 × 5 and minority 1.00 × 2, 0.09 × 2, 0.03.", "The electrons with a U may settle in several states, and this is the lowest that a search found in this cell. The orbitals with a U have less symmetry than the starting structure, and the atoms were free to follow.", "The band gap is indirect, from the zone-boundary point k = (0.5, 0.5, 0) to Γ. Both edges of the gap belong to the minority spin. The least direct gap within one spin lies at the zone-boundary point k = (0.5, 0.5, 0). Here k is in the reciprocal axes of the conventional cell."]}, "run_times": {"relaxation_and_ground_state": ["The learned potential PET-OMat, first guess at the structure, which DFT may not use (30 atoms): 9 s on 4 vCPUs (AMD EPYC).", "r²SCAN+U single point, 3 runs (30 atoms, 32 k-points, spin-polarised): 76 s to 3.0 min each on 4 vCPUs (AMD EPYC), summing to 7.0 min.", "r²SCAN+U search for the lowest filling of the orbitals, 3 runs (30 atoms, 9 k-points, spin-polarised, light settings): 34 s to 15 min each on 4 vCPUs (AMD EPYC), summing to 28 min.", "r²SCAN+U single point, 13 runs (30 atoms): from 17 s (24 k-points, light settings) to 88 s (32 k-points, spin-polarised) on 4 vCPUs (AMD EPYC), summing to 9.5 min.", "r²SCAN+U single point, 19 runs (spin-polarised, light settings): from 10 s (30 atoms, 24 k-points) to 26 s (60 atoms, 16 k-points) on 16 vCPUs (AMD EPYC), summing to 5.6 min.", "r²SCAN+U relaxation, 6 runs (30 atoms, spin-polarised): from 24 s (24 k-points, 4 steps) to 84 s (147 k-points, 5 steps) on 16 vCPUs (AMD EPYC), summing to 4.5 min.", "r²SCAN+U single point with band energies, 2 runs (30 atoms, 147 k-points, spin-polarised): 40 s (bands at 27 k-points) and 80 s (bands at 68 k-points) on 16 vCPUs (AMD EPYC).", "Together these used 6.2 vCPU-hours."]}}